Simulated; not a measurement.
{"formula": "Rh3Ir2Zn", "space_group": "P4/mmm", "property": "Bader charges", "method": {"name": "r²SCAN, with Bader's analysis of the density", "program": "our DFT code", "known_error": "In our tests on over 100 crystals, our DFT code's and VASP's mean charges of an element differed by 0.01 e in the median, and by about 0.3 e at most, in perchlorates, where our DFT code's match a calculation with all the electrons."}, "notes": ["Sites are numbered by element in the order of the structure's list, and are given only where an element's atoms differ by 0.05 e or more.", "A Bader charge is not an oxidation state: in a salt it's usually smaller, and in an alloy it also counts how the atoms share the space.", "Our own script averages the atoms' charges, and gives any maximum of the density on a bond between two like atoms of a non-metal or metalloid to those atoms.", "Electrons between the atoms, as in an electride, count as an atom's unless the density has a maximum there.", "The values leave out spin–orbit coupling."], "values": {"mean_charges_e": {"Rh": -0.07, "Ir": -0.08, "Zn": 0.38}, "charges_of_unlike_sites_e": {"Rh1": 0.11, "Rh2": -0.16}, "mean_basin_volumes_Å3": {"Rh": 14.0, "Ir": 14.8, "Zn": 11.1}}, "structure": {"cell": {"a": 2.713, "c": 11.248}, "sites": [["Rh", "1a", 0, 0, 0], ["Rh", "2g", 0, 0, 0.3353], ["Ir", "2h", 0.5, 0.5, 0.1706], ["Zn", "1d", 0.5, 0.5, 0.5]], "relaxed_in": "r²SCAN", "starting_structure": "a calculated one from the Alexandria database"}, "ground_state": {"method": "r²SCAN", "program": "our DFT code", "energy_above_hull_meV_per_atom": 42, "magnetic_order": "none"}, "run_times": {"this_property": ["Our DFT code, r²SCAN single point with Bader charges (6 atoms, 972 k-points): 22 s on 4 vCPUs (AMD EPYC)."]}}